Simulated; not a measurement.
{"formula": "C24H14", "space_group": "P2_1/c", "property": "orbital make-up of the electronic states", "method": {"name": "r²SCAN+rVV10, with Löwdin's projections of the states", "program": "our DFT code", "known_error": "In our tests on 61 crystals, our DFT code and VASP agreed within 0.05 eV on a centre and 1 point on a share nine times in ten, but another choice of orbitals often changes a share by 10 to 60% of itself, and typically moves a centre by 0.1 eV, or by 0.3 for an early metal's d and 0.7 for a metal's p."}, "notes": ["Our DFT code projects the states on free atoms' orbitals, made orthogonal by Löwdin's method, and our own script averages over energy, so counts and shares are approximate.", "A shell's centre is the mean energy of the middle 80% of its filled states, over all its element's atoms, and its marks are the means around their 10% and 90% points. Its count includes its share of the bonds, so a formally empty shell has one too.", "Energies are from the valence-band top, and states are counted down to −12 eV, or −17 for C 2p. A shell may have gaps between its marks, so its centre is a mean and needn't be a level. Weight in a distant band can pull a mark far out, and the centre too.", "The shares of the highest filled and the lowest empty state are means over any states that are degenerate with them. Those within 0.3 eV can differ, since a flatter band nearby can outweigh that state.", "The rest of the states lies in shells that aren't named, such as most elements' outer s, or in no orbital, as between the atoms."], "caution": "The crystal's structure or ground state is in some doubt; see the notes after the results.", "values": {"filled_shells": {"C 2p": {"electrons_per_atom": 3.0, "centre_eV": -6.27, "lower_mark_eV": -12.4, "upper_mark_eV": -2.3}, "H 1s": {"electrons_per_atom": 0.7, "centre_eV": -6.76, "lower_mark_eV": -10.2, "upper_mark_eV": -4.1}}, "shares_within_0.3_eV_of_the_valence_band_top_percent": {"C 2p": 99, "the rest": 1}, "shares_within_0.3_eV_of_the_conduction_band_bottom_percent": {"C 2p": 97, "the rest": 2}, "shares_of_the_highest_filled_state_percent": {"C 2p": 99, "the rest": 1}, "shares_of_the_lowest_empty_state_percent": {"C 2p": 97, "the rest": 3}}, "structure": {"cell": {"a": 11.504, "b": 5.394, "c": 11.157, "beta": 90.95}, "sites": [["C", "4e", 0.0238, 0.2536, 0.3931], ["C", "4e", 0.0318, 0.6026, 0.0275], ["C", "4e", 0.142, 0.2197, 0.3609], ["C", "4e", 0.1546, 0.6381, 0.9983], ["C", "4e", 0.1948, 0.1244, 0.7785], ["C", "4e", 0.2075, 0.0246, 0.4153], ["C", "4e", 0.2232, 0.6766, 0.5505], ["C", "4e", 0.3115, 0.1553, 0.7488], ["C", "4e", 0.3272, 0.5023, 0.8864], ["C", "4e", 0.3406, 0.6521, 0.5234], ["C", "4e", 0.3772, 0.3387, 0.8023], ["C", "4e", 0.3925, 0.6907, 0.943], ["H", "4e", 0.0216, 0.592, 0.6489], ["H", "4e", 0.1442, -0.0245, 0.7386], ["H", "4e", 0.187, 0.5474, 0.6142], ["H", "4e", 0.3493, 0.0308, 0.6837], ["H", "4e", 0.3908, 0.507, 0.5668], ["H", "4e", 0.4684, 0.1389, 0.2812], ["H", "4e", 0.484, 0.7085, 0.923]], "relaxed_in": "r²SCAN+rVV10", "starting_structure": "a measured one from the Crystallography Open Database"}, "ground_state": {"method": "r²SCAN+rVV10", "program": "our DFT code", "energy_above_hull_meV_per_atom": 149, "magnetic_order": "none"}, "notes_on_the_results": {"notes": ["The remaining notes are on the crystal's structure and ground state.", "Its volume ends 5% smaller than in the measured structure from which it began. The calculation leaves out thermal and zero-point expansion.", "In our tests on crystals of molecules, so narrow a gap in r²SCAN+rVV10 was typically 25 to 40% narrower than HSE06's, which may itself be too narrow."]}, "run_times": {"this_property": ["Our DFT code, r²SCAN+rVV10 single point with density of states (76 atoms, 54 k-points, 275-point k-mesh for the density of states): 70 s on 16 vCPUs (AMD EPYC)."]}}